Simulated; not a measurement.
{"formula": "CaMg14NiO16", "space_group": "Pmmm", "property": "band gap and magnetic moments under pressure", "method": {"name": "r²SCAN+U (U = 2.4 eV on Ni), from cells of slightly less and more volume with the shape and atoms relaxed, at 0 K", "program": "dft", "known_error": "In our tests of r²SCAN on nine mostly stiff crystals without moments, the gap's dE/d ln V was on average 1.0 eV from the measured one and its dE/dP 7 meV per GPa, though a soft crystal's error per GPa can be many times that, and those tests say nothing of a magnet's slopes."}, "notes": ["The remaining notes are on the crystal's structure and ground state.", "In our tests on oxides of divalent Mn or Ni, the gap in r²SCAN with a U was mostly too narrow, by up to 1.8 eV.", "r²SCAN+U can choose the wrong magnetic order, or give one to a crystal that really has none."], "caution": "Some of these results are doubtful; see the notes after them.", "values": {"gap_slope_with_pressure_meV_per_GPa": 6.0, "gap_slope_with_log_volume_eV": -0.98, "least_direct_gap_slope_with_log_volume_eV": null, "log_moment_slope_with_log_volume": 0.02, "hydrostatic_bulk_modulus_GPa": 163}, "structure": {"cell": {"a": 4.269, "b": 8.483, "c": 8.49}, "sites": [["Ca", "1a", 0, 0, 0], ["Mg", "1c", 0, 0, 0.5], ["Mg", "1g", 0, 0.5, 0.5], ["Mg", "2o", 0.5, 0.2567, 0], ["Mg", "2p", 0.5, 0.251, 0.5], ["Mg", "2s", 0.5, 0, 0.2556], ["Mg", "2t", 0.5, 0.5, 0.2494], ["Mg", "4u", 0, 0.2538, 0.2529], ["Ni", "1e", 0, 0.5, 0], ["O", "1b", 0.5, 0, 0], ["O", "1d", 0.5, 0, 0.5], ["O", "1f", 0.5, 0.5, 0], ["O", "1h", 0.5, 0.5, 0.5], ["O", "2m", 0, 0.2627, 0], ["O", "2n", 0, 0.2528, 0.5], ["O", "2q", 0, 0, 0.2637], ["O", "2r", 0, 0.5, 0.2537], ["O", "4v", 0.5, 0.2504, 0.2496]], "relaxed_in": "r²SCAN+U (U = 2.4 eV on Ni)", "starting_structure": "a calculated one from the Materials Project"}, "ground_state": {"method": "r²SCAN+U", "program": "dft", "energy_above_hull_meV_per_atom": 37, "band_gap_eV": 4.11, "magnetic_order": "antiferromagnetic"}, "notes_on_the_results": {"notes": ["With 2% less and more volume (steps of 0.02 in ln V), and the shape and atoms relaxed, in the same magnetic order, the pressure changes by +3.40 and −3.13 GPa, which is a bulk modulus of 163 GPa. Each 1% of volume changes a by 0.34%, b by 0.33% and c by 0.33%.", "The r²SCAN+U gap changes by +18 meV when squeezed and by −21 meV when stretched, so dE/d ln V is −0.98 eV and dE/dP is 6.0 meV per GPa.", "The least direct gap is given no slope, since the cell folds the bands of a smaller one.", "The integral of the spin density's size, which is 0.06 μB per atom, changes by −0.04% when squeezed and by +0.04% when stretched, so d ln m/d ln V is 0.02.", "A slope of under 1 eV in the volume is within the method's error, so even its sign is unsure."]}, "run_times": {"this_property": ["r²SCAN+U relaxation in a fixed cell, 6 runs (64 atoms, 72 k-points, spin-polarised): from 52 s (1 step) to 81 s (4 steps) on 16 vCPUs, summing to 6.5 min.", "r²SCAN+U single point with band energies, 3 runs (64 atoms, 72 k-points, spin-polarised): from 46 s to 3.0 min (both of those: bands at 25 k-points) on 16 vCPUs, summing to 4.8 min.", "Together these used 3.0 vCPU-hours."]}}